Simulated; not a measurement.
{"formula": "Sc3Zr3MnBi2", "space_group": "P-62m", "property": "magnetic ground state among collinear orders", "method": {"name": "r²SCAN", "program": "dft", "known_error": "On metals of V to Ni other than oxides and halides in our tests, it told rightly whether a magnet has a net moment or is an antiferromagnet in 82 of 96, made strong magnets' net moments 14% too large on average, and gave moments to 13 of 22 that have no magnetic order. Its competing phases and elements may have used any of our builds. Put on one zero, their energies agreed within 0.13 meV per atom in nine of ten, but about one magnetic run in fifty ended in another state."}, "notes": ["The moments are spins alone, and a site's is that within a sphere whose radius is about 0.4 of its atom's shortest bond.", "The values with spin–orbit coupling rest on a further run, with no atom moved and the spins started along c. All the others leave it out.", "Plain r²SCAN's moments in the antiferromagnetic metals that we tested were about right where the measured ones are large, but 1 to 2 μB too high where those are about 2 μB or less. Plain r²SCAN also gives moments, small or large, to many metals that have no magnetic order."], "caution": "Some of these results are doubtful; see the notes after them.", "structure": {"cell": {"a": 7.793, "c": 4.013}, "sites": [["Sc", "3f", 0.3913, 0, 0], ["Zr", "3g", 0.77, 0, 0.5], ["Mn", "1a", 0, 0, 0], ["Bi", "2d", "1/3", "2/3", 0.5]], "relaxed_in": "r²SCAN", "starting_structure": "a calculated one from the Open Quantum Materials Database"}, "values": {"magnetic_order": "antiferromagnetic", "kind_of_order_is_decided_in_this_method": false, "net_moment_μB_per_formula_unit": 0.0, "site_moments_μB": {"Sc": [0.1, -0.1, 0.03, -0.03], "Zr": [0.16, -0.16], "Mn": [2.99, -2.99]}, "with_spin_orbit": {"sizes_of_spin_moments_μB": {"Zr": 0.15, "Mn": 2.99}}, "without_it_on_the_same_k_points": {"sizes_of_spin_moments_μB": {"Zr": 0.16, "Mn": 3.0}}, "list_of_orders": [{"order": "parallel spins", "energy_meV_per_magnetic_atom": 0}, {"order": "the ground state's order (spins opposed in none of the Mn–Mn pairs at 4.03 Å and 2/3 at 7.78 Å)", "energy_meV_per_magnetic_atom": 3.1}, {"order": "spins opposed in half of the Mn–Mn pairs at 4.03 Å and none at 7.78 Å", "energy_meV_per_magnetic_atom": 58}, {"order": "spins opposed in all of the Mn–Mn pairs at 4.03 Å and none at 7.78 Å", "energy_meV_per_magnetic_atom": 80}]}, "ground_state": {"method": "r²SCAN", "program": "dft", "energy_above_hull_meV_per_atom": 43}, "notes_on_the_results": {"notes": ["By their coarse meshes of k-points, the list's energies can be several meV off.", "The magnetic order is undecided, since the lowest states are too close to rank with confidence. One of them has a net moment of 2.0 μB per formula unit, and the values are for another. Spins are parallel out to 4.01 Å, and opposed in 2/3 of the Mn–Mn pairs at 7.79 Å and in none at 8.03 Å. The spins form alternating (100) layers, 6.7 Å apart.", "This is the lowest state found from six collinear starts. The list's distances and energies, per Mn, are from rougher runs with fewer k-points, on the structure relaxed from parallel spins. With the two compared states relaxed and with the full k-points, this state lies 0.7 meV per Mn below parallel spins. The list leaves out further states, from +86 up.", "In its magnetic order, a distortion strains the crystal by up to 0.3% and shifts atoms by up to 0.02 Å, which is averaged out in the structure that is given."]}}